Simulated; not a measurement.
{"formula": "Ba2ScInS5", "space_group": "Cmc2_1", "property": "large polarons", "method": {"name": "r²SCAN+rVV10, by Fröhlich's model and Feynman's solution of it, from the band masses, the Born charges and the vibrations at Γ, with the response to a field in r²SCAN", "program": "dft", "known_error": "In our tests on six simple semiconductors and halides, the electrons' coupling lay within 20% of the value that follows from measurements in five (listed by Devreese, arXiv:cond-mat/0004497) and was half of it in CuCl (whose measured phonon we took from memory), and holes, edges of d or f bands and compounds of Pb, Bi or Po weren't tested."}, "notes": ["Spin–orbit coupling is left out. Where an edge is made of the levels of In, other than s levels, it can change that carrier's mass severalfold, and the other values change with the mass.", "Masses are in electron masses, at the polar phonons' energy from each band edge, and α is the Fröhlich coupling. The model leaves out short-range forces, which can trap a carrier whatever its α.", "Here k is in the reciprocal vectors of the cell that is given.", "The remaining notes are on the crystal's structure and ground state.", "The gap in r²SCAN+rVV10 is typically 20 to 30% too narrow, by our tests."], "values": {"electron_frohlich_coupling": 1.82, "electron_polaron_binding_meV": 61, "electron_polaron_mass_m_e": 0.88, "hole_frohlich_coupling": 2.72, "hole_polaron_binding_meV": 94, "hole_polaron_mass_m_e": null, "mean_longitudinal_polar_phonon_meV": 33}, "structure": {"cell": {"a": 4.031, "b": 17.85, "c": 12.78}, "sites": [["Ba", "4a", 0, 0.1171, 0], ["Ba", "4a", 0, 0.1361, 0.3744], ["Sc", "4a", 0, 0.2141, 0.6648], ["In", "4a", 0, 0.4469, 0.2399], ["S", "4a", 0, 0.0554, 0.6285], ["S", "4a", 0, 0.2893, 0.0367], ["S", "4a", 0, 0.3112, 0.3048], ["S", "4a", 0, 0.3511, 0.6832], ["S", "4a", 0, 0.4955, 0.9094]], "relaxed_in": "r²SCAN+rVV10", "starting_structure": "a calculated one from the Alexandria database"}, "ground_state": {"method": "r²SCAN+rVV10", "program": "dft", "energy_above_hull_meV_per_atom": 14, "magnetic_order": "none"}, "notes_on_the_results": {"notes": ["ε∞ is 5.54 and ε₀ is 13.9, and 1/ε∞ − 1/ε₀, as a mean over directions, is 0.109. The longitudinal polar modes that screen most lie between 19 and 44 meV.", "Electrons, at the zone-boundary point k = (0, 1, 0): the conductivity mass is 0.60, and α uses ⟨√m⟩² = 0.65. Summed over the polar modes, α is 1.82, and with a mean phonon of 33 meV the length √(ħ/2mω) is 13.4 Å. The polaron is bound by 60.9 meV, and its mass is 0.88. With the band's anisotropy, the coupling adds to the polaron's mass, to first order, as α = 2.05 would in a round band. By direction and band, the masses run from about 0.34 to 1.7 or more, so one mass stands for them only roughly.", "Holes, at Γ: the conductivity mass is 1.5, and α uses ⟨√m⟩² = 1.5, over 2 bands. Summed over the polar modes, α is 2.72, and with a mean phonon of 33 meV the length √(ħ/2mω) is 8.8 Å. The polaron is bound by 93.6 meV, and its mass is 3.2. With the band's anisotropy, the coupling adds to the polaron's mass, to first order, as α = 3.59 would in a round band. The bands' mixing, which is left out, would make the polaron heavier. By direction and band, the masses run from about 0.35 to 5.0 or more, so one mass stands for them only roughly. The band is no ellipsoid, and by a rough estimate its warping could change the polaron's mass by over a fifth. So the polaron's mass counts as no value.", "Each band within 0.12 eV of an edge is calculated out to 0.4 Å⁻¹ from it, and interpolated smoothly between the calculated directions. The conductivity mass is from the carriers' mean squared speed in those bands, by Boltzmann's weights. Their kT is set to two fifths of the phonons' energy, so that a parabolic band's current would be carried at that energy.", "For the coupling and the range of masses, a band is taken as a parabola in each direction, which understates α and the polaron's mass where it flattens further out. Where it doesn't reach the phonons' energy, the parabola is fitted where it comes nearest to that, and is rough. In the coupling, a split-off band counts by its Boltzmann factor at 300 K, or is left out if it's over 0.04 eV away and flat in some direction. A polaron's mass is the conductivity mass times the factor that Feynman's whole solution gives for the ellipsoid that best fits its band."]}, "run_times": {"this_property": ["r²SCAN+rVV10 finite-difference Γ-point phonons with their ground state (18 atoms, 40 k-points): 4.0 min on 16 vCPUs (Intel Xeon).", "r²SCAN DFPT permittivity and Born charges with their ground state (18 atoms, 40 k-points, further k-points of its own for the field's response): 39 s on 16 vCPUs (AMD EPYC).", "r²SCAN+rVV10 single point with band energies, 2 runs (18 atoms, 24 k-points, bands at 56 k-points): 13 to 36 s each on 16 vCPUs.", "r²SCAN+rVV10 single point with band energies (18 atoms, 24 k-points, bands at 169 k-points): 3.6 min on 4 vCPUs (Intel Xeon).", "Together these used 1.7 vCPU-hours."]}}